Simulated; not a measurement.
{"formula": "Rb3Ni2PaO6", "space_group": "C2/m", "property": "refractive index and optical absorption", "method": {"name": "r²SCAN+U by independent particles, moved to HSE06's gap, without excitons, local fields, phonons or spin–orbit coupling", "program": "dft", "known_error": "We have no test on magnets, and in our tests on 54 other crystals with direct gaps over 1.2 eV, it missed the refractive index measured below the gap by 3% on average."}, "notes": ["In a magnet one shift for all transitions is crude, and those within an ion's own shell, which colour many such crystals, are missing. If p, d or f levels of Pa form a band edge, spin–orbit coupling mixes them, which can brighten a weak or forbidden transition, though not one that parity forbids, and can shrink the spread between polarisations. r²SCAN+U misplaces the f levels of Pa, so the transitions from or to them are unreliable.", "Spin–orbit coupling, which is left out, narrows the band gap by an estimated 0.19 eV, and may move the onsets by as much.", "The onsets share the error of HSE06's gap. In our tests on 44 magnetic insulators of 3d metals, HSE06 missed the measured gap, mostly an edge of absorption, by 0.7 eV on average, and was usually too wide.", "Coordinates of k are in the reciprocal axes of the conventional cell.", "The remaining notes are on the crystal's structure and ground state.", "Few compounds of Pa have been made, so a missing competing phase is likelier than usual.", "In our tests on oxides of divalent Mn or Ni, the gap in r²SCAN with a U was mostly too narrow, by up to 1.8 eV.", "With spin–orbit coupling a gap in r²SCAN+U is usually too narrow, so it needn't be nearer the real one than the gap without.", "r²SCAN+U can choose the wrong magnetic order, or give one to a crystal that really has none."], "caution": "Some of these results are doubtful; see the notes after them.", "structure": {"cell": {"a": 5.652, "b": 9.82, "c": 6.693, "beta": 106.15}, "sites": [["Rb", "2a", 0, 0, 0], ["Rb", "4g", 0, 0.3266, 0], ["Ni", "4h", 0, 0.1667, 0.5], ["Pa", "2d", 0, 0.5, 0.5], ["O", "4i", 0.2236, 0, 0.6751], ["O", "8j", 0.2256, 0.3325, 0.6727]], "relaxed_in": "r²SCAN+U (U = 2.4 eV on Ni)", "starting_structure": "a calculated one from the Alexandria database"}, "values": {"refractive_index_at_long_wavelengths": 1.91, "electronic_permittivity": 3.65, "refractive_index_at_589_nm": 1.94, "refractive_index_at_589_nm_by_polarisation": {"perpendicular to the ab plane": 1.89, "along b": 1.97, "along a": 1.97}, "birefringence_at_long_wavelengths": 0.073, "birefringence_at_589_nm": 0.08, "abbe_number": 40, "onset_of_direct_absorption_at_1_per_μm_eV": 4.9, "onset_above_band_gap_eV": 0.26, "onset_of_direct_absorption_at_10_per_μm_eV": 5.61, "direct_absorption_at_589_nm_per_μm": 0, "efficiency_of_an_ideal_solar_cell_0.5_μm_thick_by_direct_absorption_percent": 0.0}, "ground_state": {"method": "r²SCAN+U", "program": "dft", "energy_above_hull_meV_per_atom": 130, "magnetic_order": "ferromagnetic", "kind_of_order_is_decided_in_this_method": false}, "notes_on_the_results": {"notes": ["Every transition is moved up by 1.43 eV, which makes the least direct gap 4.80 eV, as in HSE06. The band gap in HSE06 is 4.65 eV, and without phonons nothing is absorbed between the two.", "The transition across r²SCAN+U's least direct gap, at the zone-boundary point k = (0.5, 0.5, 0), is forbidden or nearly so: its Kane energy 2|p|²/m is under 0.01 eV. The first transition at that point whose mean Kane energy is 1 eV or more lies 2.48 eV higher.", "Some polarisation reaches 1 per μm at 4.87 eV, but from 5.07 to 5.22 eV none does, and only at 5.26 eV do they all. The first polarisation lies at 8° from a and the last at 23° from a, 16° apart. In between, the strongest absorption falls back to 0.34 per μm, at 5.15 eV.", "Up to 12 eV, the mean ε₂, smoothed by 0.1 eV, has peaks of 3.0 at 6.1 eV, 4.5 at 7.9 eV and 3.7 at 9.5 eV.", "A weaker band lies below the main absorption, and the onset at 1 per μm may be either's.", "The remaining notes are on the crystal's structure and ground state.", "The magnetic order is undecided, since the lowest states are too close to rank with confidence."]}, "run_times": {"this_property": ["HSE06 single point with band energies (12 atoms, 30 k-points, bands at 4 k-points, spin-polarised): 2.2 min on 16 vCPUs (Intel Xeon).", "r²SCAN+U single point with independent-particle optics, 2 runs (12 atoms, 240 k-points, spin-polarised): 21 s (1 k-point for the optics, 42 empty bands) and 17 min (60 empty bands, k·p interpolation between the k-points) on 16 vCPUs.", "Together these used 5.3 vCPU-hours."]}}